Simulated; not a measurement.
{"formula": "YbIrSi", "space_group": "Pnma", "property": "a calculation that gave no result", "of": {"calculation": "small strains"}, "method": {"name": "small strains, for the crystal as relaxed in r²SCAN", "program": "The DFT code for the ground state"}, "notes": ["The remaining notes are on the crystal's structure and ground state.", "r²SCAN binds trivalent Yb too weakly, by about 0.6 eV for each Yb atom beyond its usual error, and divalent YbCl₂ by 0.4, in our tests against measurement. It also puts Yb's filled 4f levels too high, which narrows the gap of a compound of divalent Yb or closes it."], "caution": "The crystal's structure or ground state is in some doubt; see the notes after the results.", "structure": {"cell": {"a": 6.93, "b": 4.216, "c": 7.165}, "sites": [["Yb", "4c", 0.0009, 0.25, 0.1798], ["Ir", "4c", 0.1539, 0.25, 0.5674], ["Si", "4c", 0.3036, 0.25, 0.888]], "relaxed_in": "r²SCAN", "starting_structure": "a measured one from the Crystallography Open Database"}, "ground_state": {"method": "r²SCAN", "program": "dft", "energy_above_hull_meV_per_atom": 0, "magnetic_order": "antiferromagnetic", "kind_of_order_is_decided_in_this_method": false}, "notes_on_the_results": {"notes": ["A strained cell's electrons did not reach self-consistency.", "The remaining notes are on the crystal's structure and ground state.", "The magnetic order is undecided, since the lowest states are too close to rank with confidence. DFT often gives a metal weak moments that the real one lacks, so this one's may not be real.", "Spin–orbit coupling takes the ground state's density of states at the Fermi level from 1.54 to 2.13 per eV per atom. So large a change may come from a sharp peak, and is then unreliable.", "Spin–orbit coupling takes the ground state's largest spin moment from 0.38 to 0.26 μB."]}, "run_times": {"this_calculation": ["r²SCAN relaxation in a fixed cell for the elastic constants, with its SCF unconverged, 12 runs (24 atoms, 294 k-points, spin-polarised): 7.4 to 27 min each on 16 vCPUs (AMD EPYC), summing to 2.7 h.", "r²SCAN relaxation in a fixed cell for the elastic constants, 4 runs (24 atoms, 294 k-points, spin-polarised): from 16 min (4 steps) to 24 min (5 steps) on 16 vCPUs (AMD EPYC), summing to 83 min.", "Together these used 66 vCPU-hours."]}}